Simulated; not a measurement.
{"formula": "SbAsO3", "space_group": "P2_1/c", "property": "point defect", "of": {"defect": "interstitial Sb"}, "method": {"name": "r²SCAN+rVV10 supercell at one k-point, searched from several starting structures in PBEsol, corrected for its size, and set against HSE06's band edges", "program": "VASP 6.6.1, with our DFT code for the band edges and the permittivity, and pydefect 0.10.1 for the correction", "known_error": "This sort of defect wasn't checked systematically, but donors' levels deeper than 0.1 eV were 0.4 eV from measured ones on average, and anion vacancies' 0.6 eV; formation energies were 0.5 eV off for Schottky and Frenkel pairs, nearly all in halides, and a like calculation of neutral oxygen vacancies was 0.8 eV off."}, "notes": ["Charges from +3 to −3 were calculated, in a supercell of 80 atoms whose images lie 10.2 Å apart. There, at one mean-value k-point, away from Γ, VASP relaxed 23 defect structures with PBEsol, and then, with r²SCAN+rVV10, the best at each charge that the defect held. A relaxation stops, often at its first step in the second functional, once it is predicted to gain under 4 meV more in the first or 8 meV in the second, and that gain is counted. One that runs out of steps may have up to 50 meV left. The size correction (after Kumagai and Oba) uses a static permittivity of 7.3 to 11.3 by axis.", "The remaining notes are on the crystal's structure and ground state.", "The gap in r²SCAN+rVV10 is typically 20 to 30% too narrow, by our tests."], "caution": "Some of these results are doubtful; see the notes after them.", "structure": {"cell": {"a": 4.553, "b": 13, "c": 6.735, "beta": 127.26}, "sites": [["Sb", "4e", 0.1846, 0.1444, 0.1772], ["As", "4e", 0.2801, 0.094, 0.7442], ["O", "4e", 0.0162, 0.5935, 0.6658], ["O", "4e", 0.1369, 0.2102, 0.5687], ["O", "4e", 0.3452, 0.6396, 0.4526]], "relaxed_in": "r²SCAN+rVV10", "starting_structure": "a measured one from the Crystallography Open Database"}, "values": {"host_band_gap_eV": 4.5, "stable_charges": null, "transition_levels": [{"charges": "+3/+1", "above_valence_band_eV": 1.85, "below_conduction_band_eV": 2.65}, {"charges": "+1/-1", "above_valence_band_eV": 2.62, "below_conduction_band_eV": 1.88}, {"charges": "-1/-3", "above_valence_band_eV": 3.96, "below_conduction_band_eV": 0.54}], "formation_energy_with_fermi_level_at_valence_band_top_eV": {"+3": -1.88, "+2": 0.1, "+1": 1.82, "0": 4.57, "-1": 7.06, "-2": 11.26, "-3": 14.97}, "formation_energy_with_fermi_level_in_mid_gap_eV": 4.07, "growth_for_these_energies": {"favours_the_defect": "most", "chemical_potentials_from_elements_at_0_K_eV": {"Sb": -0.29}, "in_equilibrium_with": ["elemental As", "solid Sb₂O₃ from the Materials Project"]}, "opposite_growth": {"chemical_potentials_from_elements_at_0_K_eV": {"Sb": -0.68}, "in_equilibrium_with": ["solid As₂O₃ from the Materials Project", "solid SbO₂ from the Materials Project"], "adds_to_formation_energy_eV": 0.39}, "capture_of_a_carrier": {"charge_before": -1, "captures": "hole", "zero_phonon_line_eV": 2.49, "relaxation_energy_eV": 0.95, "mean_phonon_energy_meV": null, "huang_rhys_factor": null, "classical_barrier_to_nonradiative_capture_eV": null, "emission_peak_if_radiative_eV": 1.53, "emission_width_at_300_K_eV": 0.55}}, "ground_state": {"method": "r²SCAN+rVV10", "program": "our DFT code", "energy_above_hull_meV_per_atom": 0, "magnetic_order": "none"}, "notes_on_the_results": {"notes": ["Aligned by the mean electrostatic potential, HSE06's valence-band top lies 0.44 eV below r²SCAN+rVV10's, and its conduction-band bottom 0.31 eV above r²SCAN+rVV10's, whose gap is 3.76 eV with the supercell's settings. These values leave out spin–orbit coupling, which narrows the ground state's gap by 0.03 eV. Unless it is said below, a deep level stays put while those edges move, so its depth changes by that edge's shift.", "The level (+3/+1) takes more than one electron at once (negative U), and there the charge +2 lies 0.13 eV higher. The level (+1/−1) takes more than one electron at once (negative U), and there the charge 0 lies 0.13 eV higher. The level (−1/−3) takes more than one electron at once (negative U), and there the charge −2 lies 0.24 eV higher.", "At a charge of +3, it has 4 O at 2.04 to 2.21 Å. At a charge of +1, it has 3 O at 2.09 to 2.25 Å, and 2 O atoms have moved 0.7 to 0.9 Å off their sites. At a charge of −1, it has 1 O at 1.96 Å, and one O atom has moved 2.1 Å off its site. At a charge of −3, it has 3 As at 2.64 to 3.31 Å, 3 O at 2.70 to 3.20 Å and 2 Sb at 2.87 to 3.33 Å, and 2 O atoms have moved 1.1 to 1.4 Å off their sites.", "From its element at 0 K, whatever else that would form, it costs 0.29 eV less.", "At a charge of −1 the defect can capture a hole from the valence-band top, which frees 2.49 eV. The atoms then rearrange, by 57.4 amu^½ Å in mass-weighted distance, and give 0.95 eV to phonons, so the emission peaks at 1.53 eV. Of that relaxation, 0.20 eV is the correction for the cell's size, mostly for the ions' polarisation beyond it. The motion and its forces are only those within the cell. An atom moves by 1.5 Å or more, so that distance is too long if a like site lies nearer. By the forces that set off that motion, the phonons' mean energy is 28 meV, and so the Huang–Rhys factor is 34. That makes the band 0.39 eV wide at half its height in the cold, and 0.55 eV at 300 K. The two states' parabolas cross 0.62 eV up, which is the classical barrier to capture without light. Any error in HSE06's gap passes into these energies. This capture is at the level (0/−1), 2.49 eV above the valence-band top and 2.01 eV below the conduction-band bottom. That isn't among the levels above, since the state at a charge of 0 misses being stable by 0.13 eV where it comes nearest. In that state, with one unpaired electron and 58% of the atoms' spin on one Sb, it has 1 O at 2.04 Å, and one O atom has moved 1.3 Å away from it. One pair of parabolas doesn't describe so long a move, so the phonons' energy, the Huang–Rhys factor and the barrier can't be trusted. The hole is taken from its band's edge, though by this method it first traps itself in this crystal, by 0.41 eV, which would lower the zero-phonon line by as much. In our tests in GaN, this method's emission peaks were 0.15 to 0.9 eV too low.", "At a charge of +3 at least one starting structure didn't settle, or rearranged the whole cell, and is left out. The search stops at a charge of +3, though the defect has more electrons to lose. So a level may be missing, and the formation energy too high where the Fermi level is low.", "A separate search, for the crystal's doping limits, found this defect lower, with a formation energy at the valence-band top of −2.13 eV at a charge of +5. So which charges are stable isn't settled, nor is any level or energy that this undercuts.", "These numbers aren't settled, and are only for information. The charges that came out stable are +3, +1, −1 and −3.", "O₂ is taken as no richer than at 1000 K and 1 bar, and all else is at 0 K. With the Fermi level less than 0.63 eV above the valence-band top its energy is below zero, so it would form until it had pushed the Fermi level back.", "The size correction reaches 2.4 eV, so the energy at a charge of +3 is less sure. Each charge's spin was chosen at a k-point that splits degenerate levels, and in PBEsol unless another came close there, so a higher one may be the true one. Only its likeliest places were calculated, so a lower one may have been missed. Only the nearest neighbours are listed, so longer bonds may be left out. HSE06 often makes so wide a gap too narrow, by a few tenths of an eV or, in the widest, by over 2 eV, so levels may lie further from one edge or both than is given, and one just inside the true gap may be missed. The edges' error also passes into the formation energies of charged states, and of those with a shallow or localised carrier."]}, "run_times": {"this_property": ["Our DFT code, r²SCAN single point (20 atoms, 30 k-points): 13 s on 4 vCPUs (AMD EPYC).", "Our DFT code, r²SCAN single point (20 atoms, 112 k-points): 9 s on 16 vCPUs (AMD EPYC).", "Our DFT code, r²SCAN single point with band energies, 2 runs (20 atoms, 30 k-points): 9 s (bands at 48 k-points) and 10 s (bands at 83 k-points) on 16 vCPUs (AMD EPYC).", "Our DFT code, r²SCAN single point with band energies, 2 runs (20 atoms): 17 s (30 k-points, bands at 20 k-points) and 18 s (72 k-points, bands at 4 k-points) on 4 vCPUs (AMD EPYC).", "Our DFT code, HSE06 single point with band energies (20 atoms, 16 k-points, bands at 3 k-points): 73 s on 16 vCPUs (AMD EPYC).", "Our DFT code, r²SCAN DFPT Γ-point phonons, permittivity and Born charges with their ground state (20 atoms, 30 k-points, further k-points of its own for the field's response): 62 s on 16 vCPUs (AMD EPYC).", "pydefect, finite-size charge corrections, 29 runs: 2 to 3 s each on 4 vCPUs, summing to 64 s.", "Its runs, timed or not, include those on the perfect crystal, and any on an element, but not those behind its hull of competing phases."]}}